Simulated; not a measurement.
{"formula": "W2CuAl5", "space_group": "P4/mmm", "property": "Bader charges", "method": {"name": "r²SCAN, with Bader's analysis of the density", "program": "our DFT code", "known_error": "In our tests on over 100 crystals, our DFT code's and VASP's mean charges of an element differed by 0.01 e in the median, and by about 0.3 e at most, in perchlorates, where our DFT code's match a calculation with all the electrons."}, "notes": ["Sites are numbered by element in the order of the structure's list, and are given only where an element's atoms differ by 0.05 e or more.", "A Bader charge is not an oxidation state: in a salt it's usually smaller, and in an alloy it also counts how the atoms share the space.", "Our own script averages the atoms' charges, and gives any maximum of the density on a bond between two like atoms of a non-metal or metalloid to those atoms.", "Electrons between the atoms, as in an electride, count as an atom's unless the density has a maximum there.", "The values leave out spin–orbit coupling."], "structure": {"cell": {"a": 3.761, "c": 8.186}, "sites": [["W", "1a", 0, 0, 0], ["W", "1d", 0.5, 0.5, 0.5], ["Cu", "1b", 0, 0, 0.5], ["Al", "1c", 0.5, 0.5, 0], ["Al", "4i", 0, 0.5, 0.2611]], "relaxed_in": "r²SCAN", "starting_structure": "a calculated one from the Materials Project"}, "values": {"mean_charges_e": {"W": -3.24, "Cu": -0.64, "Al": 1.43}, "charges_of_unlike_sites_e": {"W1": -3.64, "W2": -2.85, "Al1": 1.25, "Al2": 1.47}, "mean_basin_volumes_Å3": {"W": 30.9, "Cu": 13.7, "Al": 8.1}}, "ground_state": {"method": "r²SCAN", "program": "our DFT code", "energy_above_hull_meV_per_atom": 30, "magnetic_order": "none"}, "run_times": {"this_property": ["Our DFT code, r²SCAN single point with Bader charges (8 atoms, 726 k-points): 75 s on 4 vCPUs (Intel Xeon)."]}}